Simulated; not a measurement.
{"formula": "HfTiO4", "space_group": "I4_1/a", "property": "vacancy", "of": {"defect": "O vacancy", "charge": 0}, "method": {"name": "r²SCAN supercell, relaxed in a fixed cell", "program": "dft", "known_error": "In 25 pure metals the vacancy's energy was 0.3 eV from the measured one on average and up to 1.1 eV off, and O's in twelve oxides 0.8 eV and up to 1.9; no alloy or metallic compound was checked, and of magnetic compounds only two oxides, whose O vacancies were 0.3 and 0.9 eV too high."}, "notes": ["It is in a supercell of 108 atoms that repeats every 10.4 Å.", "In the compound the chemical potential of O is at most its element's, and wherever it is lower, the vacancy costs less by as much.", "Only the neutral defect was calculated, though in a crystal with a gap a charged one may cost less.", "The values leave out spin–orbit coupling.", "The remaining notes are on the crystal's structure and ground state.", "In a wide-gap oxide of Ti, V, Nb, Ta, Mo or W, the gap in r²SCAN is typically 0 to 15% below the measured edge of absorption, by our tests."], "values": {"formation_energy_with_its_atom_put_in_its_element_eV": 5.89, "the_same_with_no_atom_moved_eV": 6.26, "element_as": "O₂ molecules", "change_of_net_moment_muB": 0.0}, "structure": {"origin_choice": 2, "cell": {"a": 4.944, "c": 10.421}, "sites": [["Hf", "4a", 0, 0.25, 0.125], ["Ti", "4b", 0, 0.25, 0.625], ["O", "16f", 0.1862, 0.0172, 0.2885]], "relaxed_in": "r²SCAN", "starting_structure": "a calculated one from the Alexandria database"}, "ground_state": {"method": "r²SCAN", "program": "dft", "energy_above_hull_meV_per_atom": 19, "magnetic_order": "none"}, "notes_on_the_results": {"notes": ["Relaxing moves the nearest atoms: 1 Ti by 0.11 Å inwards; 1 Hf by 0.02 Å outwards.", "The crystal's gap in r²SCAN is 3.70 eV, and the vacancy leaves 2.0 electrons in it, about 2.7 eV above the valence band.", "A learned potential (PET-OMat) gave DFT its first guess, and found no other low minimum by pushing the atoms around this vacancy."]}, "run_times": {"this_property": ["The learned potential PET-OMat, relaxations of a supercell with a vacancy (107 atoms, 1 defect position): 67 s on 16 vCPUs (Intel Xeon).", "r²SCAN relaxation in a fixed cell, 2 runs (4 k-points): 61 s (108 atoms, 6 steps) and 1.8 min (107 atoms, 11 steps) on 16 vCPUs (AMD EPYC).", "r²SCAN single point, 4 runs (107 atoms): from 24 s (4 k-points) to 2.3 min (3×3×3 k-mesh) on 16 vCPUs (AMD EPYC), summing to 5.7 min.", "r²SCAN single point, 2 runs (12 atoms): 6 s (36 k-points) and 11 s (243 k-points) on 4 vCPUs (AMD EPYC).", "Together these used 2.6 vCPU-hours.", "Its runs, timed or not, include those on the perfect crystal, but not any shared ones behind its element's energy."]}}